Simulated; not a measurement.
{"formula": "Cs3NbCl7", "space_group": "P4/mbm", "property": "band gap", "method": {"name": "HSE06, without phonons or spin–orbit coupling", "program": "dft", "known_error": "In our one test on a magnet of a 4d or 5d metal HSE06's gap was about 2 eV wider than the measured one, and in 44 magnetic insulators of 3d metals it missed by 0.7 eV on average."}, "notes": ["The least direct gap is taken within one spin.", "An atomic sphere holds only a third to three quarters of a 4d or 5d ion's spin.", "The remaining notes are on the crystal's structure and ground state.", "r²SCAN+rVV10 can choose the wrong magnetic order, or give one to a crystal that really has none."], "caution": "The crystal's structure or ground state is in some doubt; see the notes after the results.", "values": {"band_gap_eV": 1.56, "gap_type": "indirect, but nearly direct", "valence_top_at": "M", "conduction_bottom_at": "Γ", "least_direct_gap_eV": 1.58, "least_direct_gap_at": "Γ", "sizes_of_the_largest_moments_within_atomic_spheres_μB": {"Nb": 0.63}}, "structure": {"cell": {"a": 10.024, "c": 7.146}, "sites": [["Cs", "2a", 0, 0, 0], ["Cs", "4h", 0.1774, 0.6774, 0.5], ["Nb", "2d", 0, 0.5, 0], ["Cl", "2b", 0, 0, 0.5], ["Cl", "4g", 0.1714, 0.6714, 0], ["Cl", "8k", 0.3798, 0.8798, 0.2383]], "relaxed_in": "r²SCAN+rVV10", "starting_structure": "a calculated one from the Alexandria database"}, "ground_state": {"method": "r²SCAN+rVV10", "program": "dft", "energy_above_hull_meV_per_atom": 37, "band_gap_eV": 0.41, "magnetic_order": "ferromagnetic", "kind_of_order_is_decided_in_this_method": false}, "notes_on_the_results": {"notes": ["Both edges belong to the majority spin.", "The remaining notes are on the crystal's structure and ground state.", "The magnetic order is undecided, since the lowest states are too close to rank with confidence. The spins lie 7.1 Å or more apart and hardly couple, so they would be paramagnetic at all but the lowest temperatures.", "The gap depends on the order: in r²SCAN+rVV10 and on the same k-points, another state, with opposed spins and no net moment, has a gap that is 0.13 eV wider."]}, "run_times": {"this_property": ["HSE06 single point with band energies (22 atoms, 8 k-points, bands at 2 k-points, spin-polarised): 27 s on 32 vCPUs (Intel Xeon)."]}}